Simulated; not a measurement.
{"formula": "K2BiHgO4", "space_group": "C2", "property": "band gap", "method": {"name": "HSE06, without phonons or spin–orbit coupling", "program": "dft", "known_error": "We have no test on such magnets, and in our tests on 44 magnetic insulators of 3d metals HSE06 missed the measured gap by 0.7 eV on average."}, "notes": ["Whether the gap is direct is judged in the zone of the magnetic cell, which is twice as large as the crystal's primitive cell and folds its bands.", "Spin–orbit coupling, which is left out, may narrow this gap.", "In our tests on 266 insulators with bismuth, it took 0.45 eV off the gap in the median, and up to 1.7.", "HSE06 with spin–orbit coupling isn't set up here for magnets.", "The remaining notes are on the crystal's structure and ground state.", "r²SCAN can choose the wrong magnetic order, or give one to a crystal that really has none."], "structure": {"cell": {"a": 7.81, "b": 7.695, "c": 6.039, "beta": 127.71}, "sites": [["K", "2a", 0, 0, 0], ["K", "2b", 0, 0.756, 0.5], ["Bi", "2a", 0, 0.4837, 0], ["Hg", "2b", 0, 0.2597, 0.5], ["O", "4c", 0.1696, 0.3008, 0.9388], ["O", "4c", 0.244, 0.5315, 0.4358]], "relaxed_in": "r²SCAN", "starting_structure": "a calculated one from the Alexandria database"}, "values": {"band_gap_eV": 1.71, "gap_type": "indirect", "least_direct_gap_eV": 1.92, "band_gap_with_spin_orbit_eV": null, "sizes_of_the_largest_moments_within_atomic_spheres_μB": {"O": 0.36}}, "ground_state": {"method": "r²SCAN", "program": "dft", "energy_above_hull_meV_per_atom": 85, "band_gap_eV": 0.84, "band_gap_with_spin_orbit_eV": 0.84, "magnetic_order": "antiferromagnetic"}, "run_times": {"this_property": ["HSE06 single point with band energies (16 atoms, 36 k-points, bands at 8 k-points, spin-polarised): 80 s on 16 vCPUs (Intel Xeon)."]}}